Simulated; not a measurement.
{"series": "Binding of C₃H₄N₂, to give Fe(III) with n × pyrazole, at a net charge of +3", "what_changes": "the number of ligands, n", "about": "These values are gathered from the members' own records, and the series may have further members that aren't given here. A pair of members is compared in the methods that have both. The methods disagree on it if two put it in opposite orders, each by more than any stated margin, and it's otherwise too close to tell if one is within that margin. Signs are counted likewise. A percentage is null where the mean size is within the margin. Agreement between methods doesn't show that they're right.", "quantities": [{"quantity": "log₁₀ K of binding, with 12 outer waters", "methods_and_checks": ["Single points in def2-TZVPD and SMD water, with any CCSD(T) in a local approximation (DLPNO) and near its basis limit, on B3LYP-D4's structures and vibrations of the lowest forms that a learned potential proposed, at 25 °C. Any CCSD(T) has ωB97M-V's outer waters. All methods share their arrangements, which scatter by about 6 kJ/mol a solute, so small differences between members may be chance. Against 553 binding constants that were measured, or follow from measured constants, ωB97M-V's values with 12 outer waters were 2.5 powers of ten off on average (50% of their mean size), with a mean error of +1.8. The other methods' average misses were: PBE0-D3(BJ) 3.3, r²SCAN-D4 2.9, CCSD(T) 2.5 (on 131). Between like-charged cases that differ only in the ion or the ligand, the 2741 changes were off by 67% of their measured mean size, and 92% of the 1754 of a power of ten or more had the right sign. Within one oxidation state, the 2708 changes were off by 67% of their measured mean size, and 92% of the 1736 of a power of ten or more had the right sign. The check of ωB97M-V, whose marks were 2 powers of ten, 50% and 85%, was missed."], "members": [{"member": "n = 1", "note": "[Fe(H₂O)₆]³⁺ + C₃H₄N₂ ⇌ [Fe(C₃H₄N₂)(H₂O)₅]³⁺ + H₂O.", "ωB97M-V": 1.8, "PBE0-D3(BJ)": 2.0, "r²SCAN-D4": 1.6}, {"member": "n = 2", "note": "[Fe(C₃H₄N₂)(H₂O)₅]³⁺ + C₃H₄N₂ ⇌ [Fe(C₃H₄N₂)₂(H₂O)₄]³⁺ + H₂O.", "ωB97M-V": 3.3, "PBE0-D3(BJ)": 2.9, "r²SCAN-D4": 3.3}], "agreement": {"margin": 0.5, "all methods": {"on_each_member's_sign": {"agree": 2, "disagree": 0}, "on_each_pair's_order": {"agree": 1, "disagree": 0}}, "PBE0-D3(BJ) against ωB97M-V": {"on_each_member's_sign": {"agree": 2, "disagree": 0}, "on_each_pair's_order": {"agree": 1, "disagree": 0}, "mean_difference": -0.1, "mean_absolute_difference_as_percent_of_the_mean_size": 11.8, "mean_absolute_difference_in_changes_between_members_as_percent_of_their_mean_size": 40.0}, "r²SCAN-D4 against ωB97M-V": {"on_each_member's_sign": {"agree": 2, "disagree": 0}, "on_each_pair's_order": {"agree": 1, "disagree": 0}, "mean_difference": -0.1, "mean_absolute_difference_as_percent_of_the_mean_size": 3.9, "mean_absolute_difference_in_changes_between_members_as_percent_of_their_mean_size": 13.3}}}, {"quantity": "log₁₀ K of binding, with no outer waters", "methods_and_checks": ["Single points in def2-TZVPD and SMD water, with any CCSD(T) in a local approximation (DLPNO) and near its basis limit, on B3LYP-D4's structures and vibrations of the lowest forms that a learned potential proposed, at 25 °C. Each species' form was chosen by ωB97M-V, allowing for outer waters, and so needn't be its lowest without them, or in another method. Against 553 binding constants that were measured, or follow from measured constants, ωB97M-V's values with no outer waters were 9.3 powers of ten off on average (185% of their mean size), with a mean error of +9.3. The other methods' average misses were: PBE0-D3(BJ) 10.0, r²SCAN-D4 10.1, LC-ωPBE-D3(BJ) 10.4, CCSD(T) 9.1 (on 188). Between like-charged cases that differ only in the ion or the ligand, the 2741 changes were off by 121% of their measured mean size, and 93% of the 1754 of a power of ten or more had the right sign. Within one oxidation state, the 2708 changes were off by 120% of their measured mean size, and 93% of the 1736 of a power of ten or more had the right sign. The check of ωB97M-V, whose marks were 2 powers of ten, 50% and 85%, was missed."], "members": [{"member": "n = 1", "note": "[Fe(H₂O)₆]³⁺ + C₃H₄N₂ ⇌ [Fe(C₃H₄N₂)(H₂O)₅]³⁺ + H₂O.", "ωB97M-V": 3.2, "PBE0-D3(BJ)": 4.4, "r²SCAN-D4": 4.3, "LC-ωPBE-D3(BJ)": 4.4}, {"member": "n = 2", "note": "[Fe(C₃H₄N₂)(H₂O)₅]³⁺ + C₃H₄N₂ ⇌ [Fe(C₃H₄N₂)₂(H₂O)₄]³⁺ + H₂O.", "ωB97M-V": 2.9, "PBE0-D3(BJ)": 3.8, "r²SCAN-D4": 3.5, "LC-ωPBE-D3(BJ)": 4.1}], "agreement": {"margin": 0.5, "all methods": {"on_each_member's_sign": {"agree": 2, "disagree": 0}, "on_each_pair's_order": {"agree": 0, "disagree": 0, "too_close_to_tell": 1}}, "PBE0-D3(BJ) against ωB97M-V": {"on_each_member's_sign": {"agree": 2, "disagree": 0}, "on_each_pair's_order": {"agree": 0, "disagree": 0, "too_close_to_tell": 1}, "mean_difference": 1.05, "mean_absolute_difference_as_percent_of_the_mean_size": 34.4, "mean_absolute_difference_in_changes_between_members_as_percent_of_their_mean_size": null}, "r²SCAN-D4 against ωB97M-V": {"on_each_member's_sign": {"agree": 2, "disagree": 0}, "on_each_pair's_order": {"agree": 0, "disagree": 0, "too_close_to_tell": 1}, "mean_difference": 0.85, "mean_absolute_difference_as_percent_of_the_mean_size": 27.9, "mean_absolute_difference_in_changes_between_members_as_percent_of_their_mean_size": null}, "LC-ωPBE-D3(BJ) against ωB97M-V": {"on_each_member's_sign": {"agree": 2, "disagree": 0}, "on_each_pair's_order": {"agree": 0, "disagree": 0, "too_close_to_tell": 1}, "mean_difference": 1.2, "mean_absolute_difference_as_percent_of_the_mean_size": 39.3, "mean_absolute_difference_in_changes_between_members_as_percent_of_their_mean_size": null}}}, {"quantity": "the product's shortest bond from the centre to that ligand, in Å", "methods_and_checks": ["B3LYP-D4 in C-PCM water, with no outer waters. Each species' form was chosen by ωB97M-V, allowing for outer waters, and so needn't be its lowest without them, or in another method."], "members": [{"member": "n = 1", "note": "In [Fe(C₃H₄N₂)(H₂O)₅]³⁺.", "B3LYP-D4": 2.024}, {"member": "n = 2", "note": "In [Fe(C₃H₄N₂)₂(H₂O)₄]³⁺.", "B3LYP-D4": 2.031}]}]}